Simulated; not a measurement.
{"formula": "Ni5Cu2Zn", "space_group": "I4/mmm", "property": "magnetic moments under pressure", "method": {"name": "r²SCAN, from cells of slightly less and more volume with the shape and atoms relaxed, at 0 K", "program": "dft", "known_error": "In our tests of r²SCAN on three strongly magnetic metals, the net moment's fall with pressure was within 12% of the measured one in two of them, but three times too small in YFe₂, and in 29 crystals whose d ln m/d ln V was 1 or more, another meta-GGA found no magnetic order in half, and typically differed by a factor of two in the rest."}, "notes": ["The remaining notes are on the crystal's structure and ground state.", "r²SCAN can give a metal moments that are too large, or that the real one lacks, and can choose the wrong order."], "caution": "The crystal's structure or ground state is in some doubt; see the notes after the results.", "structure": {"cell": {"a": 3.541, "c": 13.978}, "sites": [["Ni", "2a", 0, 0, 0], ["Ni", "8g", 0, 0.5, 0.1243], ["Cu", "4e", 0, 0, 0.2501], ["Zn", "2b", 0, 0, 0.5]], "relaxed_in": "r²SCAN", "starting_structure": "a calculated one from the Alexandria database"}, "values": {"log_moment_slope_with_log_volume": 1.59, "hydrostatic_bulk_modulus_GPa": 191}, "ground_state": {"method": "r²SCAN", "program": "dft", "energy_above_hull_meV_per_atom": 38, "magnetic_order": "ferromagnetic", "kind_of_order_is_decided_in_this_method": false}, "notes_on_the_results": {"notes": ["With 2% less and more volume (steps of 0.02 in ln V), and the shape and atoms relaxed, in the same magnetic order, the pressure changes by +4.02 and −3.63 GPa, which is a bulk modulus of 191 GPa. Each 1% of volume changes a by 0.33% and c by 0.34%.", "The integral of the spin density's size, which is 0.35 μB per atom, changes by −3.06% when squeezed and by +3.29% when stretched, so d ln m/d ln V is 1.59. The net moment changes by −0.058 and +0.064 μB per formula unit.", "The remaining notes are on the crystal's structure and ground state.", "The magnetic order is undecided, since the lowest states are too close to rank with confidence."]}, "run_times": {"this_property": ["r²SCAN relaxation in a fixed cell, 5 runs (8 atoms, 1,125 k-points, spin-polarised): from 17 s to 28 s (both of those: 3 steps) on 16 vCPUs (Intel Xeon), summing to 1.8 min."]}}